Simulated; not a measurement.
{"formula": "MoTeS", "space_group": "R3m", "property": "orbital make-up of the electronic states", "method": {"name": "r²SCAN+rVV10, with Löwdin's projections of the states", "program": "our DFT code", "known_error": "In our tests on 61 crystals, our DFT code and VASP agreed within 0.05 eV on a centre and 1 point on a share nine times in ten, but another choice of orbitals often changes a share by 10 to 60% of itself, and typically moves a centre by 0.1 eV, or by 0.3 for an early metal's d and 0.7 for a metal's p."}, "notes": ["Our DFT code projects the states on free atoms' orbitals, made orthogonal by Löwdin's method, and our own script averages over energy, so counts and shares are approximate.", "A shell's centre is the mean energy of the middle 80% of its filled states, over all its element's atoms, and its marks are the means around their 10% and 90% points. Its count includes its share of the bonds, so a formally empty shell has one too.", "Energies are from the valence-band top, and states are counted down to −17 eV. A shell may have gaps between its marks, so its centre is a mean and needn't be a level. Weight in a distant band can pull a mark far out, and the centre too.", "The shares of the highest filled and the lowest empty state are means over any states that are degenerate with them. Those within 0.3 eV can differ, since a flatter band nearby can outweigh that state.", "The rest of the states lies in shells that aren't named, such as most elements' outer s, or in no orbital, as between the atoms. Most metals' empty p shells aren't projected on, so their neighbours' counts and shares take in part of that weight.", "These states are calculated without spin–orbit coupling, which would split Te 5p.", "The remaining notes are on the crystal's structure and ground state.", "Without spin–orbit coupling, a narrow gap in r²SCAN+rVV10 of a compound of Sb, Te, Hg or Tl can be too wide as well as too narrow."], "structure": {"cell": {"a": 3.355, "c": 19.643}, "sites": [["Mo", "3a", 0, 0, 0], ["Te", "3a", 0, 0, 0.4298], ["S", "3a", 0, 0, 0.2588]], "relaxed_in": "r²SCAN+rVV10", "starting_structure": "a calculated one from the Open Quantum Materials Database"}, "values": {"filled_shells": {"Mo 4d": {"electrons_per_atom": 5.3, "centre_eV": -3.14, "lower_mark_eV": null, "upper_mark_eV": -1.0}, "Te 5s": {"electrons_per_atom": 1.8, "centre_eV": -11.82, "lower_mark_eV": -13.4, "upper_mark_eV": -6.4}, "Te 5p": {"electrons_per_atom": 4.0, "centre_eV": -3.74, "lower_mark_eV": -6.6, "upper_mark_eV": -1.5}, "S 3p": {"electrons_per_atom": 4.4, "centre_eV": -3.99, "lower_mark_eV": -5.8, "upper_mark_eV": -1.5}}, "shares_within_0.3_eV_of_the_valence_band_top_percent": {"Mo 4d": 53, "S 3p": 36, "Te 5p": 5, "Te 5s": 3, "the rest": 4}, "shares_within_0.3_eV_of_the_conduction_band_bottom_percent": {"Mo 4d": 68, "Te 5p": 17, "S 3p": 7, "Te 5s": 2, "the rest": 5}, "shares_of_the_highest_filled_state_percent": {"Mo 4d": 60, "S 3p": 29, "Te 5s": 3, "Te 5p": 3, "the rest": 4}, "shares_of_the_lowest_empty_state_percent": {"Mo 4d": 60, "Te 5p": 24, "S 3p": 8, "Te 5s": 3, "the rest": 5}}, "ground_state": {"method": "r²SCAN+rVV10", "program": "our DFT code", "energy_above_hull_meV_per_atom": 56, "magnetic_order": "none"}, "notes_on_the_results": {"notes": ["Part of Mo 4d lies far down, among the s bands, which pull its lower mark down to −7.6 eV, so that isn't given as a value."]}, "run_times": {"this_property": ["Our DFT code, r²SCAN+rVV10 single point with density of states (3 atoms, 10×10×10 k-mesh, 19×19×19 k-mesh for the density of states): 15 s on 16 vCPUs (AMD EPYC)."]}}